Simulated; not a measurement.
{"formula": "Au3ZnGa2", "space_group": "Pmmn", "property": "plasma frequency and Fermi velocity", "method": {"name": "r²SCAN", "program": "The DFT code and BoltzTraP2 26.3.1", "known_error": "In our tests on 28 metals, its plasma frequencies missed the measured ones by 13% in the median and were mostly too high, most of all in the magnets Fe and FeSn, at 1.7 and 2.6 times the measured."}, "notes": ["BoltzTraP2 interpolated the bands from 1190 irreducible k-points. The sums over the Fermi surface are at 300 K, without spin–orbit coupling. The plasma frequency is Drude's, unscreened. All electrons are taken to have one mean free path λ, which isn't calculated. Correlations that make electrons heavier are left out."], "values": {"plasma_frequency_eV": 5.87, "rms_fermi_velocity_1e5_m_per_s": 10.9, "resistivity_times_mean_free_path_1e-16_ohm_m2": 16.4, "lowest_plasma_frequency_eV": 5.76, "highest_plasma_frequency_eV": 5.94, "resistivity_times_mean_free_path_along_best_axis_1e-16_ohm_m2": 15.6, "resistivity_times_mean_free_path_along_worst_axis_1e-16_ohm_m2": 18.0}, "structure": {"origin_choice": 2, "cell": {"a": 3.597, "b": 10.701, "c": 5.271}, "sites": [["Au", "2a", 0.25, 0.25, 0.1573], ["Au", "4e", 0.25, 0.5836, 0.1647], ["Zn", "2a", 0.25, 0.25, 0.6515], ["Ga", "4e", 0.25, 0.5873, 0.6553]], "relaxed_in": "r²SCAN", "starting_structure": "a calculated one from the Alexandria database"}, "ground_state": {"method": "r²SCAN", "program": "dft", "energy_above_hull_meV_per_atom": 20, "magnetic_order": "none"}, "notes_on_the_results": {"notes": ["The plasma frequency is 5.94 eV along c, 5.90 along a and 5.76 along b, with a root mean square of 5.87. On their own k-mesh, these sums have 0.19 states per eV and atom at the Fermi level.", "The resistivity times λ is 15.6 × 10⁻¹⁶ Ω m² along c, 15.9 along a and 18.0 along b, with a harmonic mean of 16.4."]}, "run_times": {"this_property": ["r²SCAN single point with band energies, 8 runs (12 atoms, 216 k-points): from 10 s (bands at 70 k-points) to 32 s (bands at 320 k-points) on 16 vCPUs (AMD EPYC), summing to 3.0 min.", "BoltzTraP2, band interpolation and Boltzmann transport, 4 runs (12 atoms): from 28 s (6 bands, 70 irreducible k-points) to 36 s (8 bands, 1,190 irreducible k-points) on 4 vCPUs (AMD EPYC), summing to 2.1 min.", "Together these used 57 vCPU-minutes."]}}